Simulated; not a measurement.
{"formula": "TlAgSn2Cl6", "space_group": "P1", "property": "effective masses", "method": {"name": "r²SCAN+rVV10 without spin–orbit coupling or phonons, as the bare bands' conductivity masses, averaged over each edge's carriers at 300 K", "program": "The DFT code and BoltzTraP2 26.3.1", "known_error": "In our tests against HSE06 with spin–orbit coupling, r²SCAN's mean masses were 8% off for the electrons of 12 semiconductors and 13% off for the holes of nine, which were mostly too light."}, "notes": ["A carrier's mass is the harmonic mean over directions.", "The distance to the next band is the least at one k-point, among the states within 0.1 eV of the edge.", "Spin–orbit coupling on its heavy atoms can change the masses markedly.", "Coordinates of k are in the reciprocal axes of the conventional cell.", "The remaining notes are on the crystal's structure and ground state.", "r²SCAN+rVV10 puts Cu's and Ag's filled d levels too high, so such a compound's gap is typically 1 to 2 eV too narrow, and can close.", "With spin–orbit coupling a gap in r²SCAN+rVV10 is usually too narrow, so it needn't be nearer the real one than the gap without."], "caution": "The crystal's structure or ground state is in some doubt; see the notes after the results.", "structure": {"cell": {"a": 6.41, "b": 6.525, "c": 7.815, "alpha": 70.57, "beta": 70.29, "gamma": 69.08}, "sites": [["Tl", "1a", 0, 0, 0], ["Ag", "1a", 0.5749, 0.401, 0.5112], ["Sn", "1a", 0.2526, 0.3095, 0.2295], ["Sn", "1a", 0.7764, 0.734, 0.7037], ["Cl", "1a", 0.2585, 0.6521, 0.3176], ["Cl", "1a", 0.5296, 0.0402, 0.8738], ["Cl", "1a", 0.4045, 0.6139, 0.7875], ["Cl", "1a", 0.6553, 0.004, 0.4069], ["Cl", "1a", 0.8639, 0.5244, 0.1382], ["Cl", "1a", 1.0101, 0.1991, 0.5653]], "relaxed_in": "r²SCAN+rVV10", "starting_structure": "a calculated one from the Alexandria database"}, "values": {"electron_mass_mₑ": 0.9, "electron_masses_by_direction_mₑ": {"at 2° from [110]": 0.58, "at 18° from [1−11]": 0.88, "at 19° from [10−1]": 2.0}, "electron_density_of_states_mass_mₑ": 1.4, "effective_density_of_conduction_states_at_300_K_per_cm3": 4.3e+19, "conduction_bottom_at": "near k = (0.49, 0.58, 0.12)", "distance_to_the_next_conduction_band_eV": 0.36, "hole_mass_mₑ": 1.7, "hole_masses_by_direction_mₑ": {"at 18° from c": 1.1, "at 15° from [1−10]": 1.6, "at 9° from [11−1]": 4.7}, "hole_density_of_states_mass_mₑ": 1.9, "effective_density_of_valence_states_at_300_K_per_cm3": 6.5e+19, "valence_top_at": "zone-boundary point k = (0.5, 0.5, 0)", "distance_to_the_next_valence_band_eV": 0.22}, "ground_state": {"method": "r²SCAN+rVV10", "program": "dft", "energy_above_hull_meV_per_atom": 55, "magnetic_order": "none"}, "notes_on_the_results": {"notes": ["The remaining notes are on the crystal's structure and ground state.", "The crystal's relaxation moved far from the starting structure."]}, "run_times": {"this_property": ["r²SCAN+rVV10 single point with band energies, 5 runs (10 atoms, 36 k-points): from 19 s (bands at 269 k-points) to 40 s (bands at 320 k-points) on 16 vCPUs (Intel Xeon), summing to 2.3 min.", "r²SCAN+rVV10 single point with band energies (10 atoms, 36 k-points, bands at 1 k-point): 15 s on 4 vCPUs (Intel Xeon).", "BoltzTraP2, band interpolation and Boltzmann transport (10 atoms, 4 bands, 621 irreducible k-points): 6 s on 4 vCPUs (Intel Xeon).", "Together these used 38 vCPU-minutes."]}}